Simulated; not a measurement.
{"formula": "BiSnSbO6", "space_group": "P312", "property": "point defect", "of": {"defect": "Sn vacancy"}, "method": {"name": "r²SCAN supercell at one k-point, searched from several starting structures in PBEsol, corrected for its size, and set against HSE06's band edges", "program": "VASP 6.6.1, with our DFT code for the band edges and the permittivity, and pydefect 0.10.1 for the correction"}, "notes": ["Charges from +4 to −4 were calculated, in a supercell of 72 atoms whose images lie 9.9 Å apart. There, at one mean-value k-point, away from Γ, VASP relaxed 65 defect structures with PBEsol, and then, with r²SCAN, the best at each charge that the defect held. A relaxation stops, often at its first step in the second functional, once it is predicted to gain under 4 meV more in the first or 8 meV in the second, and that gain is counted. One that runs out of steps may have up to 50 meV left. The size correction (after Kumagai and Oba) uses a static permittivity of 23 to 25 by axis.", "At a charge of −2 or above, the vacancy's holes can bond the anions around it in many ways. So further starting structures brought those anions together, or moved one towards the empty site. The most promising new structures, if any, were also relaxed in r²SCAN, and count where it finds them clearly lower. A still lower one isn't ruled out.", "The remaining notes are on the crystal's structure and ground state.", "With spin–orbit coupling a gap in r²SCAN is usually too narrow, so it needn't be nearer the real one than the gap without."], "caution": "Some of these results are doubtful; see the notes after them.", "structure": {"cell": {"a": 5.357, "c": 4.965}, "sites": [["Bi", "1a", 0, 0, 0], ["Sn", "1d", "1/3", "2/3", 0.5], ["Sb", "1f", "2/3", "1/3", 0.5], ["O", "6l", 0.3697, 0.01, 0.2791]], "relaxed_in": "r²SCAN", "starting_structure": "a calculated one, made by putting other elements into a structure from the Materials Project or the Crystallography Open Database and relaxing it with the learned potential PET-OMat"}, "values": {"host_band_gap_eV": 3.45, "stable_charges": [1, -1, -2, -4], "further_charges_may_be_stable": true, "transition_levels": [{"charges": "+1/-1", "above_valence_band_eV": 0.58, "below_conduction_band_eV": 2.87}, {"charges": "-1/-2", "above_valence_band_eV": 0.95, "below_conduction_band_eV": 2.5}, {"charges": "-2/-4", "above_valence_band_eV": 1.01, "below_conduction_band_eV": 2.44}], "formation_energy_with_fermi_level_at_valence_band_top_eV": {"+1": 6.08, "0": 6.73, "-1": 7.24, "-2": 8.18, "-4": 10.2}, "formation_energy_with_fermi_level_in_mid_gap_eV": 3.31, "growth_for_these_energies": {"favours_the_defect": "most", "chemical_potentials_from_elements_at_0_K_eV": {"Sn": -3.41}, "in_equilibrium_with": ["the phases into which the crystal would decompose, in its place", "O₂ gas at 1000 K and 1 bar", "solid SnO₂ from the Materials Project"]}, "opposite_growth": {"chemical_potentials_from_elements_at_0_K_eV": {"Sn": -1.2}, "in_equilibrium_with": ["the phases into which the crystal would decompose, in its place", "solid SnO₂ from the Materials Project", "solid BiSbO₄ from the Materials Project", "solid Sb₂O₃ from the Materials Project", "solid Bi₂Sn₂O₇ from OQMD"], "adds_to_formation_energy_eV": 2.2}, "unpaired_electrons": {"+1": 1, "-1": 1, "-2": 0, "-4": 0}}, "ground_state": {"method": "r²SCAN", "program": "our DFT code", "energy_above_hull_meV_per_atom": 30, "magnetic_order": "none"}, "notes_on_the_results": {"notes": ["Aligned by the mean electrostatic potential, HSE06's valence-band top lies 0.48 eV below r²SCAN's, and its conduction-band bottom 0.21 eV above r²SCAN's, whose gap is 2.76 eV with the supercell's settings. These values leave out spin–orbit coupling, which narrows the ground state's gap by 0.39 eV. Unless it is said below, a deep level stays put while those edges move, so its depth changes by that edge's shift.", "The level (+1/−1) takes more than one electron at once, but there the charge 0 lies 0.08 eV higher, so near that a negative U isn't shown. The level (−2/−4) takes more than one electron at once, but there the charge −3 lies 0.00 eV higher with its hole self-trapped (and its self-interaction taken out), so near that a negative U isn't shown.", "At a charge of −4, its 6 nearest O (at first 2.07 Å away) move about 0.15 Å outwards. At a charge of −2, its 6 nearest O (at first 2.07 Å away) move by up to 0.3 Å outwards and 0.3 Å inwards, and two O have formed a bond of 1.47 Å. At a charge of −1, with one unpaired electron and 89% of the atoms' spin on two O, its 6 nearest O (at first 2.07 Å away) move by up to 0.3 Å outwards and 0.5 Å inwards, and two O have formed a bond of 1.35 Å. At a charge of +1, with one unpaired electron and 86% of the atoms' spin on three O, one O atom nearby moves 1.9 Å, into the empty site, and then has 2 O at 1.34 to 1.39 Å.", "These energies put the crystal 30 meV per atom above its competing phases of other formulas, which is within the functional's error, so it is taken as level with them, which narrows the chemical potentials' range or fixes them.", "The following capture's numbers are only for information, and aren't settled, since one of its two states is never stable. At a charge of −3 the defect can capture an electron from the conduction-band bottom, which frees 2.44 eV. The atoms then move, by 4.3 amu^½ Å in mass-weighted distance, and give 1.28 eV to phonons, so the emission peaks at 1.16 eV. Of that relaxation, 0.45 eV is the correction for the cell's size, mostly for the ions' polarisation beyond it. The motion and its forces are only those within the cell. By the forces that set off that motion, the phonons' mean energy is 43 meV, and so the Huang–Rhys factor is 30. That makes the band 0.55 eV wide at half its height in the cold, and 0.67 eV at 300 K. The two states' parabolas cross 0.26 eV up, which is the classical barrier to capture without light. Any error in HSE06's gap passes into these energies. This capture is at the level (−3/−4), 1.01 eV above the valence-band top and 2.44 eV below the conduction-band bottom. That isn't among the levels above, since the state at a charge of −3 misses being stable by 0.00 eV where it comes nearest. In that state the hole traps itself. 78% of its orbital is on one O. The O's bond to Sb, of 1.91 Å, lengthens by 0.07 Å, and its bond to Bi, of 2.13 Å, lengthens by 0.31 Å.", "With the Fermi level at the valence-band top, the formation energy is 9.19 eV at a charge of −3. By these runs that charge is never stable.", "O₂ is taken as no richer than at 1000 K and 1 bar, and all else is at 0 K. With the Fermi level less than 0.90 eV below the conduction-band bottom its energy is below zero, so it would form until it had pushed the Fermi level back.", "The size correction reaches 2.4 eV, so the energy at a charge of −4 is less sure. Only the nearest neighbours are listed, so longer bonds may be left out. In such a compound of Bi, HSE06's gap may be too wide as well as too narrow, and the levels' depths err with it. The edges' error also passes into the formation energies of charged states, and of those with a shallow or localised carrier.", "Another form of this crystal is 1 meV per atom lower, so this one may be unstable to a distortion that this supercell can't hold.", "The remaining notes are on the crystal's structure and ground state.", "Without spin–orbit coupling, a wide gap in r²SCAN of an oxide of Bi is typically within about 10% of the measured edge of absorption."], "on_the_method": {"known_error": "This sort of defect wasn't checked systematically, but donors' levels deeper than 0.1 eV were 0.4 eV from measured ones on average, and anion vacancies' 0.6 eV; formation energies were 0.5 eV off for Schottky and Frenkel pairs, nearly all in halides, and a like calculation of neutral oxygen vacancies was 0.8 eV off."}}, "run_times": {"this_property": ["Our DFT code, r²SCAN single point (9 atoms, 96 k-points): 7 s on 4 vCPUs (AMD EPYC).", "Our DFT code, HSE06 single point with band energies (9 atoms, 96 k-points, bands at 2 k-points): 46 s on 16 vCPUs (Intel Xeon).", "Our DFT code, r²SCAN single point with band energies (9 atoms, 150 k-points, bands at 4 k-points): 14 s on 4 vCPUs (Intel Xeon).", "Our DFT code, r²SCAN DFPT Γ-point phonons, permittivity and Born charges with their ground state (9 atoms, 96 k-points, further k-points of its own for the field's response): 39 s on 16 vCPUs (Intel Xeon).", "pydefect, finite-size charge corrections, 69 runs: 2 to 6 s each on 4 vCPUs, summing to 2.8 min.", "Its runs, timed or not, include those on the perfect crystal, and any on an element, but not those behind its hull of competing phases."]}}